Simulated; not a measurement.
{"formula": "Ca3Co2O6", "space_group": "C2/c", "property": "magnetic ground state among collinear orders", "method": {"name": "r²SCAN+U (U = 2.3 eV on Co)", "program": "dft", "known_error": "On oxides and halides with a U in our tests, it told rightly whether a magnet has a net moment or is an antiferromagnet in 158 of 184, missed measured ordered moments by 0.3 μB on average, and gave an order to 10 of 11 that really have none. Its competing phases and elements may have used one too. Put on one zero, their energies agreed within 0.13 meV per atom in nine of ten, but about one magnetic run in fifty ended in another state."}, "notes": ["The moments are spins alone, and a site's is that within a sphere whose radius is about 0.4 of its atom's shortest bond.", "A label such as Co2 counts that element's sites, in the structure's order.", "In our tests on oxides, the gap in r²SCAN with a U missed measured ones by 0.5 eV on average, and was about as often too wide as too narrow.", "With a U, an order of the d orbitals can distort a crystal far more than it really does."], "caution": "Some of these results are doubtful; see the notes after them.", "values": {"magnetic_order": "antiferromagnetic", "kind_of_order_is_decided_in_this_method": false, "net_moment_μB_per_formula_unit": 0.0, "site_moments_μB": {"Co2": [2.94, -2.94], "O2": [0.14, -0.14], "O3": [0.15, -0.15], "O1": [0.11, -0.11]}, "list_of_orders": [{"order": "the ground state's order (spins opposed in none of the Co2–Co2 pairs at 5.20 Å and all at 5.40 Å)", "energy_meV_per_magnetic_atom": -1.5}, {"order": "spins opposed in none of the Co2–Co2 pairs at 5.20 Å and half at 5.40 Å", "energy_meV_per_magnetic_atom": -0.9}, {"order": "parallel spins", "energy_meV_per_magnetic_atom": 0}, {"order": "spins opposed in half of the Co2–Co2 pairs at 5.20 Å and half at 5.40 Å", "energy_meV_per_magnetic_atom": 0.7}, {"order": "spins opposed in all of the Co2–Co2 pairs at 5.20 Å and none at 5.40 Å", "energy_meV_per_magnetic_atom": 2.2}]}, "measured": ["The measured magnetic order is antiferromagnetic, with k = (0.5, −0.5, 1), at 10 K, by neutron diffraction, on a powder (Agrestini et al., arXiv:1104.3880, 2011).", "A real order can be non-collinear, or repeat over a longer distance than any of the few arrangements that are calculated.", "Measured on Ca3(CoO3)2 (R-3c): saturation moment per atom 0.4182 μB (single crystal, 10 K, SQUID magnetometry).", "Measured on Ca3Co2O6 (Ca3Co2O6-type chain structure, R-3c): saturation moment per atom 0.4364 μB (magnetization)."], "structure": {"cell": {"a": 8.659, "b": 9.025, "c": 6.297, "beta": 93.5}, "sites": [["Ca", "4e", 0, 0.1214, 0.25], ["Ca", "8f", 0.1809, 0.4363, 0.3822], ["Co", "4c", 0.25, 0.25, 0], ["Co", "4e", 0, 0.7567, 0.25], ["O", "8f", 0.0617, 0.3507, 0.0436], ["O", "8f", 0.1235, 0.085, 0.9117], ["O", "8f", 0.219, 0.3132, 0.7107]], "relaxed_in": "r²SCAN+U (U = 2.3 eV on Co)", "starting_structure": "a calculated one from the Materials Project"}, "ground_state": {"method": "r²SCAN+U", "program": "dft", "energy_above_hull_meV_per_atom": 30}, "notes_on_the_results": {"notes": ["By their coarse meshes of k-points, the list's energies can be several meV off.", "The crystal's relaxation began in space group R-3c with 22 atoms in the primitive cell, and didn't keep that symmetry.", "Spins are parallel out to 5.20 Å, and opposed in all of the Co2–Co2 pairs at 5.40 Å and in none at 5.51 Å. The spins form alternating (010) layers, 4.5 Å apart.", "This is the lowest state found from 16 collinear starts. The list's distances and energies, per magnetic atom, are from rougher runs with fewer k-points, on the structure relaxed from parallel spins. With the full k-points, and relaxed only where that promised a gain, this state lies 1.5 meV per magnetic atom below parallel spins. Relaxing this order promised next to no gain, so its structure is the one to which the parallel start relaxed. The list leaves out further states, from +0.9 up. The atoms that count as magnetic here are half of the Co.", "The electrons with a U may settle in several states, and this is the lowest that a search found in this cell. The orbitals with a U have less symmetry than the starting structure, and the atoms were free to follow. A run that starts from free atoms' orbitals, with high parallel spins, ends instead in a metal. Before DFT's relaxation, which may have begun from a structure that a learned potential had relaxed, that lies 103 meV per atom above the lowest state that a search of the orbitals finds."]}}